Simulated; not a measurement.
{"formula": "Y6Pt2S", "space_group": "P2_1/c", "property": "electric field gradients and quadrupole couplings", "method": {"name": "r²SCAN", "program": "dft", "known_error": "In our tests on 74 crystals, none a known magnet or with a U, 83 quadrupole couplings lay typically 10% from the measured ones, but small ones can be far off, and in four salts with nearly degenerate d orbitals Fe's Mössbauer splittings were mostly 1.6 to 3 times too large."}, "notes": ["The gradients are for atoms at rest. Vzz is the tensor's principal value of largest size. A coupling is the size of eQVzz/h, for the isotope's tabulated quadrupole moment Q (Stone, IAEA, INDC(NDS)-0833, 2021). A site's number counts its element's sites in the structure's order.", "Spin–orbit coupling is left out, which can move the gradients at and beside Pt. In our tests it moved some heavy elements' by next to nothing, and Bi's in Bi₂Se₃ by over half.", "The gradients are those of the magnetic state, whose order, uneven filling of the orbitals or slight distortion can give a site a gradient or an asymmetry that the structure's symmetry forbids. Where it makes a site's atoms differ, the largest is given. An NQR line leaves out the hyperfine field of that order, which would split it."], "caution": "Some of these results are doubtful; see the notes after them.", "structure": {"cell": {"a": 6.564, "b": 7.2, "c": 11.692, "beta": 120.64}, "sites": [["Y", "4e", 0.1041, 0.0434, 0.2547], ["Y", "4e", 0.2492, 0.6689, 0.0725], ["Y", "4e", 0.4022, 0.186, 0.0686], ["Pt", "4e", 0.3212, 0.1136, 0.7683], ["S", "2a", 0, 0, 0]], "relaxed_in": "r²SCAN", "starting_structure": "a calculated one from the Alexandria database"}, "values": {"sites": {"Y1": {"Vzz_1e21_V_per_m2": 5.34, "asymmetry": 0.61}, "Y2": {"Vzz_1e21_V_per_m2": 4.92, "asymmetry": 0.47}, "Y3": {"Vzz_1e21_V_per_m2": -1.71, "asymmetry": 0.74}, "Pt": {"Vzz_1e21_V_per_m2": null}, "S": {"Vzz_1e21_V_per_m2": -1.04, "asymmetry": 0.76, "Vzz_axis": "at 17° to its shortest bond (to Y)", "isotope": "33S", "quadrupole_coupling_size_MHz": 1.75, "highest_NQR_line_MHz": 0.956}}}, "ground_state": {"method": "r²SCAN", "program": "dft", "energy_above_hull_meV_per_atom": 34, "magnetic_order": "ferromagnetic"}, "notes_on_the_results": {"notes": ["In 10²¹ V/m², Vzz comes out as +25.5 (asymmetry 0.89) at Pt. That isn't given as a value, since it's what is left of large parts that cancel, on which our codes have disagreed.", "By Löwdin's projections, S's p orbital along the axis of Vzz holds 1.58 electrons, and the two across it 1.58 each on average. These counts move charge from anions to cations, so they compare only between sites with like neighbours, and to about 0.03 electron. In our tests an imbalance of under 0.2 electron followed the gradient poorly.", "At Y1, Y2 and Y3, a coarser mesh of k-points may change the gradient by up to a quarter, or by 0.04 × 10²¹ V/m² where it is small.", "Where the asymmetry is near 1, Vzz's sign and axis say little.", "The remaining notes are on the crystal's structure and ground state.", "DFT often gives a metal weak moments that the real one lacks, so this one's may not be real."]}, "run_times": {"this_property": ["r²SCAN single point with electric field gradients, 2 runs (18 atoms, spin-polarised): 91 s (200 k-points) and 2.5 min (420 k-points) on 16 vCPUs (AMD EPYC).", "r²SCAN single point (18 atoms, 200 k-points, spin-polarised): 2.1 min on 16 vCPUs (AMD EPYC).", "Together these used 99 vCPU-minutes."]}}